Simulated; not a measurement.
{"formula": "LaScNi2As2", "space_group": "P-3m1", "property": "orbital make-up of the electronic states", "method": {"name": "r²SCAN, with Löwdin's projections of the states", "program": "our DFT code", "known_error": "In our tests on 61 crystals, our DFT code and VASP agreed within 0.05 eV on a centre and 1 point on a share nine times in ten, but another choice of orbitals often changes a share by 10 to 60% of itself, and typically moves a centre by 0.1 eV, or by 0.3 for an early metal's d and 0.7 for a metal's p."}, "notes": ["Our DFT code projects the states on free atoms' orbitals, made orthogonal by Löwdin's method, and our own script averages over energy, so counts and shares are approximate.", "A shell's centre is the mean energy of the middle 80% of its filled states, over all its element's atoms, and its marks are the means around their 10% and 90% points. Its count includes its share of the bonds, so a formally empty shell has one too.", "Energies are from the Fermi level, and states are counted down to −12 eV, or −17 for La 5d, Sc 3d, As 4s and As 4p. A shell may have gaps between its marks, so its centre is a mean and needn't be a level. Weight in a distant band can pull a mark far out, and the centre too.", "Densities of states are of both spins, and are converged to about 5%, except beside narrow peaks and in dips. Those at the Fermi level are averaged over about 0.1 eV, so beside a steep edge they take in its tail.", "The rest of the states lies in shells that aren't named, such as most elements' outer s, or in no orbital, as between the atoms. Most metals' empty p shells aren't projected on, so their neighbours' counts and shares take in part of that weight.", "The d shells of La and Sc are wide enough to take in part of the neighbours' states, so their weight in the filled states and at the Fermi level can be too high.", "The f shell of La is empty in the free atom, so its count is mixed in from other states, and its weight in the filled states and at the Fermi level depends much on the projection."], "structure": {"cell": {"a": 4.08, "c": 7.477}, "sites": [["La", "1a", 0, 0, 0], ["Sc", "1b", 0, 0, 0.5], ["Ni", "2d", "1/3", "2/3", 0.2965], ["As", "2d", "1/3", "2/3", 0.7238]], "relaxed_in": "r²SCAN", "starting_structure": "a calculated one from the Alexandria database"}, "values": {"filled_shells": {"La 5d": {"electrons_per_atom": 2.2, "centre_eV": -2.95, "lower_mark_eV": null, "upper_mark_eV": -0.8}, "La 4f": {"electrons_per_atom": 0.2, "centre_eV": -1.98, "lower_mark_eV": -5.0, "upper_mark_eV": -0.6}, "Sc 3d": {"electrons_per_atom": 1.9, "centre_eV": -2.89, "lower_mark_eV": null, "upper_mark_eV": -0.9}, "Ni 3d": {"electrons_per_atom": 8.9, "centre_eV": -2.03, "lower_mark_eV": -3.7, "upper_mark_eV": -1.0}, "As 4s": {"electrons_per_atom": 1.5, "centre_eV": -11.86, "lower_mark_eV": -12.3, "upper_mark_eV": -9.8}, "As 4p": {"electrons_per_atom": 3.9, "centre_eV": -4.04, "lower_mark_eV": -5.8, "upper_mark_eV": -1.2}}, "states_at_the_fermi_level_per_eV_per_atom": 0.28, "mean_states_per_eV_per_atom_in_ranges_from_the_fermi_level": {"−1.5 to 0 eV": 0.66, "−0.3 to 0 eV": 0.16, "0 to 0.3 eV": 0.48, "0 to 1.5 eV": 0.5}, "shares_at_the_fermi_level_percent": {"La 5d": 34, "Ni 3d": 24, "Sc 3d": 20, "As 4p": 10, "La 4f": 2, "the rest": 10}, "states_at_the_fermi_level_per_eV_per_atom_of_its_element": {"La 5d": 0.57, "La 4f": 0.035, "Sc 3d": 0.33, "Ni 3d": 0.2, "As 4s": 0.002, "As 4p": 0.083}}, "ground_state": {"method": "r²SCAN", "program": "our DFT code", "energy_above_hull_meV_per_atom": 47, "magnetic_order": "none"}, "notes_on_the_results": {"notes": ["Part of La 5d lies far down, among the s bands, which pull its lower mark down to −8.7 eV, so that isn't given as a value.", "Part of Sc 3d lies far down, among the s bands, which pull its lower mark down to −7.3 eV, so that isn't given as a value.", "Within 1.5 eV of the Fermi level the density of states, per eV and atom and averaged over about 0.1 eV, is highest (1.20) at −1.10 eV. It stays above half of that from −2.58 to −0.58 eV, which reaches beyond those 1.5 eV. Within 1.5 eV of the Fermi level it is lowest (0.11) at −0.30 eV."]}, "run_times": {"this_property": ["Our DFT code, r²SCAN single point with density of states (6 atoms, 500 k-points, 3,249-point k-mesh for the density of states): 14 s on 16 vCPUs (AMD EPYC)."]}}